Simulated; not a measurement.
{"title": "Next cycle's ligand exchange, on β-Si₃N₄(0001) with 6.0 NH₂ and 6.0 NH per nm²: first HfCl₄ binds at N–H and loses Cl as HCl; then NH₃ replaces the grafted group's Cl with NH₂, releasing HCl (three times); and in this step SiH₂Cl₂ binds at the grafted group's N–H and loses Cl as HCl", "sort": "next cycle's ligand exchange", "process": "Steps of this sort occur in a precursor's half-cycle of atomic layer deposition. These molecules and this surface are one of many combinations that were calculated for comparison, and need not be a working process.", "equation": "Hf–N–H* + SiH₂Cl₂ → Hf–N–SiH₂Cl* + HCl", "notation": "A star marks what is bound to the surface. The atoms before a grafted atom count the surface's hydrogens that its ligands have taken, and it may be bonded to more.", "surface": "β-Si₃N₄(0001) with 6.0 NH₂ and 6.0 NH per nm², carrying the product of N–H* + HfCl₄ → N–HfCl₃* + HCl, and then of N–HfCl₃* + NH₃ → N–HfCl₂(NH₂)* + HCl, and then of N–HfCl₂(NH₂)* + NH₃ → N–HfCl(NH₂)₂* + HCl, and then of N–HfCl(NH₂)₂* + NH₃ → N–Hf(NH₂)₃* + HCl. Its Hf atom is bonded to one N and two NH₂ of the face's own", "molecules": ["HfCl₄, hafnium tetrachloride", "NH₃, ammonia", "SiH₂Cl₂, dichlorosilane (DCS)", "HCl, hydrogen chloride"], "series": [{"series": "on β-Si₃N₄(0001) with 6.0 NH₂ and 6.0 NH per nm²: first HfCl₄ binds at N–H and loses Cl as HCl; then NH₃ replaces the grafted group's Cl with NH₂, releasing HCl (three times); and in this step SiH₂L₂ binds at the grafted group's N–H and loses L as HL", "what_changes": "the ligand L", "here": "Cl"}, {"series": "on β-Si₃N₄(0001) with 6.0 NH₂ and 6.0 NH per nm²: first HfCl₄ binds at N–H and loses Cl as HCl; then NH₃ replaces the grafted group's Cl with NH₂, releasing HCl (three times); and in this step a precursor of Si binds at the grafted group's N–H and loses Cl as HCl", "what_changes": "the rest of the precursor", "here": "SiH₂Cl₂"}, {"series": "on β-Si₃N₄(0001) with 6.0 NH₂ and 6.0 NH per nm², at a grafted M–NH₂: SiH₂Cl₂ binds at N–H and loses Cl as HCl", "what_changes": "the hydroxide or amide that is grafted beneath", "here": "Hf(NH₂)₃"}], "method": {"slab": "The slab was cut from the bulk crystal, with five atomic planes. Its lowest layers are held at the bulk's places, and their cut bonds are capped with H. Its top was annealed with the learned potential PET-MAD-S 1.6, and r²SCAN+rVV10 then chose among several forms. The cell has r²SCAN+rVV10's own lattice constants. The crystal's own narrow channels run straight through the slab, to its held back. For this record DFT relaxed all but the 60 held atoms of the slab's 168 (HfSi₄₅N₇₂H₅₀), in a periodic cell of 13.16 by 13.16 Å at 120° (1.50 nm²) that is 25 Å high.", "dft": "Plane-wave PAW DFT in our DFT code, with a cutoff of 510 eV (around which the plane waves fade out), the Γ point alone, Gaussian smearing of 0.01 eV and a dipole correction. Each gas is one molecule in a box, at the same cutoff. Structures were converged on r²SCAN+rVV10's own forces, to 0.03 eV/Å unless a doubt says otherwise, by our optimiser, in which a learned potential only chooses the next point. Each energy is then a single point with a search for lower electronic states, magnetic ones included. The values in HSE06-D3(BJ), rev-vdW-DF2, RPBE and ωB97M-V are such single points on r²SCAN+rVV10's structures, and not those methods' own minima or saddles. RPBE has no dispersion term, so can put a state that dispersion binds, as it does a large adsorbed molecule, far too high.", "search": "Paths were searched with the potential PET-MAD (PET-MAD-S 1.6, learned from r²SCAN without spin), with D3(BJ) added. From 22 choices of reacting atoms it relaxed 288 poses with the bonds half made, tried to climb from 40 of them to saddles, and drove the bonds from 20 other starts, and found 26 paths, repeats included. The choices were of these sorts: at an NH₂ bonded to one Hf, with that group's own hydrogen; at an NH₂ bonded to one Hf, with the proton brought to an NH₂ bonded to one Hf; at an NH₂ bonded to one Hf, with the proton brought to an NH bonded to two Si; at an NH₂ bonded to one Hf, with the proton brought to an NH₂ bonded to one Si. A second learned potential made 185 further searches for saddles and relaxed 200 poses of the adsorbed gas. 3 of the lowest paths were then tried in DFT. The record gives one that runs downhill from the gas if there is one, and otherwise the lowest, preferring those without side reactions. Each saddle has a negative curvature in DFT, and was followed down on both sides. A lower path, or another reaction altogether, may exist. Any barrier between the gas and the path's start wasn't searched for in DFT.", "zero_point_terms": "They are harmonic, from the vibrations of 13 atoms at and around the reacting bonds, with all the others held. Each is for r²SCAN+rVV10's own states, and needn't suit a method whose value is between others. ", "warnings": "The optimiser's points go through the program's interface for dynamics, which can warn of a trajectory's energy whenever the search jumps to an unrelated structure. A real change of electronic state at a given structure shows against its single point, and is then listed as a doubt."}, "known_errors": ["This sort of step missed our check against measurements. Against 4 measured apparent activation energies, of silanes with silica's OH and of water with Al–CH₃, with zero-point terms added, r²SCAN+rVV10 was off by 0.27 eV on average (31% of their mean size), and too low in 2. On the same structures the error was 0.26 eV (30%) in HSE06-D3(BJ), 0.28 eV (33%) in rev-vdW-DF2, 0.48 eV (56%) in RPBE. Of 5 differences over 0.3 eV between those cases, r²SCAN+rVV10 had the right sign in 3, and was off by 0.45 eV (55%) on average. One reference was measured in supercritical CO₂, and one is our slope through two measured rates. No barrier of a metal precursor, or on a nitride, was checked. As a rough test of energies, one molecule's ligand exchanges in r²SCAN+rVV10 released this share of a whole cycle's measured heat, which includes the film's condensation: 72% for Al₂O₃.", "In 97 random steps of this kind, searched with one potential, a second search with twice the tries found a path more than 0.1 eV lower, or one with no barrier, in 16, where barriers averaged 0.9 eV. Three slower ones hadn't ended, and neither search can find a mechanism that wasn't among its routes.", "On our structures, mostly of non-metals, VASP's single points repeated 133 of r²SCAN+rVV10's barriers to 0.008 eV on average (1% of their mean size), and 159 reaction energies to 0.012 eV (1%). A finer k-mesh moved such values by under 0.01 eV on average (under 1%), and by 0.17 eV at most.", "Energies are electronic ones, extrapolated to no smearing, with no zero-point, thermal or entropy terms and no spin–orbit coupling. They hold for this slab and coverage, and the slab's size wasn't varied for this case."], "doubts": ["Some of these results are doubtful; see the notes after them."], "reacting_bonds": {"site_and_mechanism": "at an NH₂ bonded to one Hf, with the proton brought to an NH₂ bonded to one Si (as the search began, since a pair that it drew together doesn't meet on the path)", "bonds_to_form": ["Si169–N160"], "bonds_to_break": ["N160–H162", "Si169–Cl172"], "pairs_that_the_search_drew_together": ["H162–Cl172", "H162–N151"]}, "outcome": "One saddle was found on the path. The path's largest rise is from the adsorbed complex to the products apart.", "values": [{"quantity": "barrier, for a part of the step", "definition": "The energy of the saddle less that of the adsorbed complex. The path itself starts 0.20 eV above the latter, and no barrier between those two was calculated.", "eV": {"r²SCAN+rVV10": 0.76, "HSE06-D3(BJ)": 0.78, "rev-vdW-DF2": 0.77, "RPBE": 0.98, "ωB97M-V": 0.78}, "agreement": "The slab's 4 methods with dispersion span 0.02 eV, or 3% of r²SCAN+rVV10's value.", "zero_point_term_to_add_eV": {"r²SCAN+rVV10": -0.01}}, {"quantity": "saddle's energy from the gas, for a part of the step", "definition": "The energy of the saddle less that of the reactants apart. It's negative where the saddle lies below the gas's level.", "eV": {"HSE06-D3(BJ)": -1.13, "rev-vdW-DF2": -0.88, "RPBE": 0.14, "ωB97M-V": -1.04}, "zero_point_term_to_add_eV": {"r²SCAN+rVV10": 0.07}}, {"quantity": "reverse barrier, for a part of the step", "definition": "The energy of the saddle less that of the path's end.", "eV": {"r²SCAN+rVV10": 0.15, "HSE06-D3(BJ)": 0.17, "rev-vdW-DF2": 0.17, "RPBE": 0.3, "ωB97M-V": 0.12}, "agreement": "The slab's 4 methods with dispersion span 0.05 eV, or 33% of r²SCAN+rVV10's value.", "zero_point_term_to_add_eV": {"r²SCAN+rVV10": 0.0}}, {"quantity": "largest rise", "definition": "Each method's own largest rise from one state to a later one, between the reactants and the products, among the states that it calculated. In r²SCAN+rVV10 it's from the adsorbed complex to the products apart.", "eV": {"r²SCAN+rVV10": 1.64, "HSE06-D3(BJ)": 1.68, "rev-vdW-DF2": 1.54, "RPBE": 1.04, "ωB97M-V": 1.56}, "agreement": "The slab's 4 methods with dispersion span 0.14 eV, or 9% of r²SCAN+rVV10's value.", "zero_point_term_to_add_eV": {"r²SCAN+rVV10": -0.2}}, {"quantity": "adsorption energy", "definition": "The energy of the adsorbed complex less that of the reactants apart. It's negative where the gas binds, before it reacts. Only places near the reacting sites were searched.", "eV": {"r²SCAN+rVV10": -1.79, "HSE06-D3(BJ)": -1.9, "rev-vdW-DF2": -1.65, "RPBE": -0.83, "ωB97M-V": -1.82}, "agreement": "The slab's 4 methods with dispersion agree on the sign, and span 0.25 eV, or 14% of r²SCAN+rVV10's value. RPBE, without dispersion, has the same sign as r²SCAN+rVV10.", "zero_point_term_to_add_eV": {"r²SCAN+rVV10": 0.07}}, {"quantity": "reaction energy", "definition": "The energy of the products apart less that of the reactants apart. It's negative where the step releases energy. The surface after was relaxed from this path's end, and may not be in its lowest form.", "eV": {"r²SCAN+rVV10": -0.15, "HSE06-D3(BJ)": -0.22, "rev-vdW-DF2": -0.11, "RPBE": 0.21, "ωB97M-V": -0.26}, "agreement": "The slab's 4 methods with dispersion agree on the sign, and span 0.15 eV, or 100% of r²SCAN+rVV10's value. RPBE, without dispersion, has the opposite sign to r²SCAN+rVV10.", "zero_point_term_to_add_eV": {"r²SCAN+rVV10": -0.12}}, {"quantity": "reaction energy to the lowest product found", "definition": "The same equation's energy, to the lowest product of a separate search over sites and conformers, which a learned potential proposed and DFT relaxed. No path to that product was calculated. This case's series take this value. Its route or site, before it relaxed: at an NH₂ on Hf, with the protons on and beside the graft free to move. In it N150 is bonded to H156, H153 and Si91; N163 is bonded to H144, H165, Si169 and Hf159; Si169 is bonded to H171, H170, N163, N166 and Cl172.", "eV": {"r²SCAN+rVV10": -0.79, "HSE06-D3(BJ)": -0.88, "rev-vdW-DF2": -0.74, "RPBE": -0.37, "ωB97M-V": -0.86}, "agreement": "The slab's 4 methods with dispersion agree on the sign, and span 0.14 eV, or 18% of r²SCAN+rVV10's value. RPBE, without dispersion, has the same sign as r²SCAN+rVV10."}, {"quantity": "reaction energy before anything leaves", "definition": "The energy of the path's end less that of the reactants apart. At the path's end the acid is a salt, with its proton on N151, 3.3 Å from the halide.", "eV": {"r²SCAN+rVV10": -1.18, "HSE06-D3(BJ)": -1.3, "rev-vdW-DF2": -1.04, "RPBE": -0.16, "ωB97M-V": -1.16}, "agreement": "The slab's 4 methods with dispersion agree on the sign, and span 0.26 eV, or 22% of r²SCAN+rVV10's value. RPBE, without dispersion, has the same sign as r²SCAN+rVV10.", "zero_point_term_to_add_eV": {"r²SCAN+rVV10": 0.07}}, {"quantity": "desorption energy of what leaves", "definition": "The energy of the products apart less that of the path's end. It includes the surface's relaxation afterwards, and no barrier to it was searched for. At the path's end the acid is a salt, with its proton on N151, 3.3 Å from the halide.", "eV": {"HSE06-D3(BJ)": 1.08, "rev-vdW-DF2": 0.94, "RPBE": 0.37, "ωB97M-V": 0.91}, "zero_point_term_to_add_eV": {"r²SCAN+rVV10": -0.19}}], "notes": ["Where two minima follow each other on the path, the saddle between them wasn't located. They can differ in conformation or in bonding.", "In the search for the lowest product the protons around the graft could move. So its bridging N usually keeps both its H atoms, with a neighbouring group having lost one instead, and the graft can gain a further bond to the surface. The equation shows neither.", "No rate is given, since the barrier or the vibrations that were calculated don't support one."], "states": {"about": "All of these are r²SCAN+rVV10's, unless a key names another method. An atom's number is its place in the cell, and a bonded neighbour is any atom within about 1.3 times the sum of the covalent radii, which at a saddle can be a mere contact. Energies count from the surface before the step, with any arriving gas far away. An imaginary wavenumber is from DFT's curvature along a direction that the optimiser's model gave, so its size is a lower limit. Stiff vibrations are the harmonic ones above 1300 cm⁻¹, of the atoms around the reacting bonds alone. A slab's gap and edges are those of the whole thin slab at its k-points, surface states and underside included, so they aren't the material's own. Where a molecule has no bound empty level, its LUMO is a state of its box. The dipole is the whole cell's, and is positive where its positive end is on top.", "in_order": [{"state": "the surface before the step", "is": "a minimum", "lengths_Å": {"N160–H162": 1.01, "H162–N151": 3.15}, "stiff_vibrations_per_cm": [1571, 1590, 3259, 3514, 3585, 3598], "bonded_neighbours_Å": {"N151": "H157 1.01, H154 1.02, Si92 1.71", "N160": "H161 1.01, H162 1.01, Hf159 2.10", "H162": "N160 1.01"}, "bader_charges_e": {"N151": -1.63, "N160": -1.3, "H162": 0.33}, "gap_eV": {"r²SCAN+rVV10": 3.63, "HSE06-D3(BJ)": 4.18}, "band_edges_from_the_vacuum_eV": {"r²SCAN+rVV10": {"highest_filled": -4.54, "lowest_empty": -0.9}, "HSE06-D3(BJ)": {"highest_filled": -5.14, "lowest_empty": -0.95}}, "dipole_e_Å": 0.51}, {"state": "the arriving gas", "is": "a molecule of SiH₂Cl₂", "lengths_Å": {"Si169–Cl172": 2.04}, "stiff_vibrations_per_cm": [2266, 2280], "bonded_neighbours_Å": {"Si169": "H171 1.47, H170 1.47, Cl172 2.04, Cl173 2.04", "Cl172": "Si169 2.04"}, "bader_charges_e": {"Si169": 2.91, "Cl172": -0.78}, "homo_lumo_gap_eV": {"r²SCAN+rVV10": 7.38, "HSE06-D3(BJ)": 8.02}}, {"state": "the adsorbed complex", "is": "a minimum off the path, the lowest that was found with the gas whole, which may lie at another site", "energy_eV": -1.79, "lengths_Å": {"Si169–Cl172": 2.23, "Si169–N166": 1.79, "Si169–H168": 2.31}, "stiff_vibrations_per_cm": [1549, 1572, 2231, 2285, 3423, 3444, 3524, 3529], "bonded_neighbours_Å": {"N166": "H168 1.02, H167 1.02, Si169 1.79, Hf159 2.41", "H168": "N166 1.02", "Si169": "H170 1.47, H171 1.47, N166 1.79, Cl172 2.23, Cl173 2.39", "Cl172": "Si169 2.23"}, "bader_charges_e": {"N166": -1.54, "H168": 0.4, "Si169": 2.91, "Cl172": -0.81, "sum over the atoms from the gas": -0.06}, "gap_eV": {"r²SCAN+rVV10": 4.15, "HSE06-D3(BJ)": 4.77}, "dipole_e_Å": -0.3, "other_bonds_since_the_reactants": "N151–Hf159 and N166–Si169 formed"}, {"state": "the path's start", "is": "a minimum", "energy_eV": -1.59, "lengths_Å": {"Si169–N160": 1.79, "N160–H162": 1.04, "Si169–Cl172": 2.22, "H162–Cl172": 2.71, "H162–N151": 1.84}}, {"state": "intermediate 1", "is": "a minimum", "energy_eV": -1.22, "lengths_Å": {"Si169–N160": 1.73, "N160–H162": 1.56, "Si169–Cl172": 2.17, "H162–Cl172": 2.96, "H162–N151": 1.12}, "other_bonds_since_the_reactants": "Si169–Cl173 parted"}, {"state": "the saddle", "is": "a saddle", "lengths_Å": {"Si169–N160": 1.71, "N160–H162": 1.71, "Si169–Cl172": 2.94, "H162–Cl172": 2.89, "H162–N151": 1.07}, "angles_deg": {"H162–N160–Si169": 120, "Cl172–Si169–N160": 89}, "imaginary_wavenumber_per_cm": 48, "bonded_neighbours_Å": {"N160": "H161 1.02, Si169 1.71, Hf159 2.17", "H162": "N151 1.07", "Si169": "H170 1.47, H171 1.47, N160 1.71, Cl173 2.19", "Cl172": "none"}, "bader_charges_e": {"N151": -1.53, "N160": -1.78, "H162": 0.49, "Si169": 2.92, "Cl172": -0.81}, "gap_eV": {"r²SCAN+rVV10": 4.11, "HSE06-D3(BJ)": 4.95}, "dipole_e_Å": -0.71}, {"state": "the path's end", "is": "a minimum", "energy_eV": -1.18, "lengths_Å": {"Si169–N160": 1.69, "N160–H162": 1.93, "Si169–Cl172": 4.43, "H162–Cl172": 3.32}, "bonded_neighbours_Å": {"N160": "H161 1.02, Si169 1.69, Hf159 2.17", "H162": "N151 1.03", "Si169": "H171 1.48, H170 1.48, N160 1.69, Cl173 2.11", "Cl172": "none"}, "bader_charges_e": {"N151": -1.52, "N160": -1.8, "H162": 0.46, "Si169": 2.95, "Cl172": -0.8}, "gap_eV": {"r²SCAN+rVV10": 3.98, "HSE06-D3(BJ)": 4.83}, "dipole_e_Å": -0.47}, {"state": "the surface after the step", "is": "a minimum", "lengths_Å": {"Si169–N160": 1.67}, "stiff_vibrations_per_cm": [1549, 2190, 2244, 3355, 3542, 3610], "bonded_neighbours_Å": {"N151": "H157 1.01, H154 1.02, Si92 1.71", "N160": "H161 1.01, Si169 1.67, Hf159 2.13", "Si169": "H171 1.48, H170 1.49, N160 1.67, Cl173 2.12"}, "bader_charges_e": {"N151": -1.64, "N160": -1.82, "Si169": 2.95}, "gap_eV": {"r²SCAN+rVV10": 3.92, "HSE06-D3(BJ)": 4.52}, "band_edges_from_the_vacuum_eV": {"r²SCAN+rVV10": {"highest_filled": -5.02, "lowest_empty": -1.1}, "HSE06-D3(BJ)": {"highest_filled": -5.62, "lowest_empty": -1.09}}, "dipole_e_Å": 0.12}, {"state": "the leaving gas", "is": "a molecule of HCl", "lengths_Å": {"H162–Cl172": 1.28}, "stiff_vibrations_per_cm": [2972], "bonded_neighbours_Å": {"H162": "Cl172 1.28", "Cl172": "H162 1.28"}, "bader_charges_e": {"H162": 0.29, "Cl172": -0.29}, "homo_lumo_gap_eV": {"r²SCAN+rVV10": 7.77, "HSE06-D3(BJ)": 8.29}}]}, "structures": {"about": "Positions in Å of the reacting groups and the atoms that hold them, with the vacuum along +z. The slab is periodic in its plane, so two bonded atoms may be printed a cell apart. The minima and saddles are r²SCAN+rVV10's.", "the path's start": "Si92 7.73 1.40 13.02; N151 6.84 1.52 14.49; H154 7.32 1.11 15.29; H157 6.46 2.43 14.72; Hf159 6.25 -1.88 15.20; N160 4.78 -0.14 15.56; H161 4.03 -0.21 14.87; H162 5.41 0.60 15.21; Si169 4.04 0.29 17.13; H170 2.91 1.22 17.18; H171 4.41 -0.57 18.26; Cl172 5.49 1.90 17.58; Cl173 2.31 -1.34 16.60", "the path's end": "Si92 7.76 1.39 12.97; N151 6.91 1.48 14.54; H154 7.43 0.89 15.23; H157 6.81 2.44 15.00; Hf159 6.22 -1.80 15.19; N160 4.78 -0.20 15.48; H161 4.18 -0.07 14.67; H162 5.98 1.05 14.63; Si169 3.99 0.25 16.90; H170 3.51 1.65 16.96; H171 4.82 -0.06 18.08; Cl172 6.62 3.78 16.41; Cl173 2.22 -0.87 17.13"}, "notes_on_the_results": {"doubts": ["The prepared surface is metastable. A lowest product may gain by that same move.", "N160–H162 parted between the path's start and intermediate 1, where no saddle was located, so the saddles given are those of other parts of the step.", "By intermediate 1, Si169–Cl173 parted too. The equation doesn't show that, and the energies include it.", "One of the potential's lowest adsorbed complexes reacted as DFT relaxed it, by this step or another, so there may be a way with no barrier, or a deeper well before the saddle.", "This path's product lies 0.6 eV above the lowest that was found in r²SCAN+rVV10, so the rise to it is this path's alone, and the step's may be far lower."]}, "run_times": ["search for the lowest product with the learned potential PET-MAD and D3(BJ), 5 runs (164 to 173 atoms): 511 to 1,324 s each on 16 vCPUs (AMD EPYC, Intel Xeon).", "first guesses at the step's saddles with the learned potential PET-MAD and D3(BJ), 5 runs (164 to 173 atoms): 559 to 988 s each on 16 vCPUs (AMD EPYC).", "relaxations with a learned potential, and not DFT, 6 runs (162 to 173 atoms): 35 to 51 s each on one shared H100.", "checks of the proposed structures with the learned potential PET-MAD and D3(BJ), 6 runs (164 to 173 atoms): 43 to 687 s each on 8 vCPUs (AMD EPYC, Intel Xeon).", "r²SCAN+rVV10 relaxation in our DFT code, with the learned potential PET-MAD choosing the steps, 30 runs (159 to 173 atoms): 32 to 200 s each on 16 vCPUs (AMD EPYC, Intel Xeon).", "r²SCAN+rVV10 single point in our DFT code, with a search for lower electronic states, 34 runs (159 to 173 atoms): 38 to 577 s each on 16 vCPUs (AMD EPYC, AMD EPYC 9755, AMD EPYC 9R45, Intel Xeon, Intel Xeon 6975P-C).", "r²SCAN+rVV10 relaxation of a molecule in our DFT code, with the learned potential PET-MAD choosing the steps, 4 runs (2 to 5 atoms): 14 to 33 s each on 8 vCPUs (AMD EPYC, Intel Xeon).", "r²SCAN+rVV10 single point of a molecule in our DFT code, with a search for lower electronic states, 4 runs (2 to 5 atoms): 14 to 42 s each on 8 vCPUs (AMD EPYC, Intel Xeon).", "search for the step's paths with the learned potential PET-MAD and D3(BJ) (173 atoms): 10,853 s on 16 vCPUs (Intel Xeon).", "searches for saddles and their ends with a learned potential, and not DFT, 3 runs (173 atoms): 36 to 356 s each on one shared H100.", "turning groups about their bonds, with no energies: 4 s on 4 vCPUs (AMD EPYC).", "r²SCAN+rVV10 search for saddles and their ends in our DFT code, with the learned potential PET-MAD choosing the steps, 3 runs (173 atoms): 1,217 to 4,055 s each on 16 vCPUs (AMD EPYC, Intel Xeon).", "relaxations with the learned potential PET-MAD and D3(BJ) (171 atoms): 277 s on 16 vCPUs (AMD EPYC).", "rev-vdW-DF2 single point in our DFT code, with a search for lower electronic states, 2 runs (168 to 171 atoms): 35 to 48 s each on 16 vCPUs (AMD EPYC).", "RPBE single point in our DFT code, with a search for lower electronic states, 2 runs (168 to 171 atoms): 26 to 64 s each on 16 vCPUs (AMD EPYC, Intel Xeon).", "HSE06-D3(BJ) single point in our DFT code, with a search for lower electronic states (171 atoms): 15 s on one H100.", "ωB97M-V single point in our DFT code, with a search for lower electronic states (171 atoms): 28 s on one H100.", "rev-vdW-DF2 single point of a molecule in our DFT code, with a search for lower electronic states, 2 runs (2 to 5 atoms): 14 to 27 s each on 8 vCPUs (AMD EPYC, Intel Xeon).", "RPBE single point of a molecule in our DFT code, with a search for lower electronic states, 2 runs (2 to 5 atoms): 9 to 13 s each on 8 vCPUs (AMD EPYC, Intel Xeon).", "HSE06-D3(BJ) single point of a molecule in our DFT code, with a search for lower electronic states, 2 runs (2 to 5 atoms): 24 to 25 s each on 8 vCPUs (AMD EPYC, Intel Xeon).", "ωB97M-V single point of a molecule in our DFT code, with a search for lower electronic states, 2 runs (2 to 5 atoms): 66 to 75 s each on 8 vCPUs (AMD EPYC, Intel Xeon).", "HSE06-D3(BJ) single point in our DFT code, with a search for lower electronic states (168 atoms): 261 s on 16 vCPUs (AMD EPYC).", "ωB97M-V single point in our DFT code, with a search for lower electronic states (168 atoms): 734 s on 16 vCPUs (AMD EPYC).", "rev-vdW-DF2 single points on 4 structures in our DFT code, with a search for lower electronic states (173 atoms): 148 s on 16 vCPUs (AMD EPYC).", "RPBE single points on 4 structures in our DFT code, with a search for lower electronic states (173 atoms): 290 s on 16 vCPUs (AMD EPYC).", "HSE06-D3(BJ) single points on 4 structures in our DFT code, with a search for lower electronic states (173 atoms): 1,279 s on 16 vCPUs (Intel Xeon).", "ωB97M-V single points on 4 structures in our DFT code, with a search for lower electronic states (173 atoms): 2,615 s on 16 vCPUs (AMD EPYC).", "r²SCAN+rVV10 force constants by finite differences in our DFT code, 5 runs (168 to 173 atoms): 708 to 868 s each on 16 vCPUs (AMD EPYC, Intel Xeon).", "r²SCAN+rVV10 force constants by finite differences in our DFT code, 2 runs (2 to 5 atoms): 62 to 112 s each on 8 vCPUs (AMD EPYC, Intel Xeon)."]}